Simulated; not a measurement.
{"formula": "SrCu4Zn4", "space_group": "I4/m", "property": "Bader charges", "method": {"name": "r²SCAN, with Bader's analysis of the density", "program": "our DFT code", "known_error": "In our tests on over 100 crystals, our DFT code's and VASP's mean charges of an element differed by 0.01 e in the median, and by about 0.3 e at most, in perchlorates, where our DFT code's match a calculation with all the electrons."}, "notes": ["A Bader charge is not an oxidation state: in a salt it's usually smaller, and in an alloy it also counts how the atoms share the space.", "Our own script averages the atoms' charges, and gives any maximum of the density on a bond between two like atoms of a non-metal or metalloid to those atoms.", "Electrons between the atoms, as in an electride, count as an atom's unless the density has a maximum there."], "values": {"mean_charges_e": {"Sr": 1.4, "Cu": -0.25, "Zn": -0.1}, "mean_basin_volumes_Å3": {"Sr": 20.9, "Cu": 14.7, "Zn": 17.7}}, "structure": {"cell": {"a": 8.382, "c": 4.291}, "sites": [["Sr", "2a", 0, 0, 0], ["Cu", "8h", 0.1012, 0.4016, 0], ["Zn", "8h", 0.2161, 0.6718, 0]], "relaxed_in": "r²SCAN", "starting_structure": "a calculated one from the Alexandria database"}, "ground_state": {"method": "r²SCAN", "program": "our DFT code", "energy_above_hull_meV_per_atom": 36, "magnetic_order": "none"}, "run_times": {"this_property": ["Our DFT code, r²SCAN single point with Bader charges (9 atoms, 648 k-points): 36 s on 4 vCPUs (AMD EPYC)."]}}